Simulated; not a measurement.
{"formula": "Zn2SnSb3", "space_group": "Cc", "property": "relaxed structure and formation energy", "method": {"name": "r²SCAN+rVV10", "program": "dft"}, "notes": ["A learned potential took the relaxation's first steps, and DFT finished it. No distortion of lower symmetry was looked for, except any that an order of spins or orbitals brings, so the crystal may be unstable against one.", "The values with spin–orbit coupling rest on a further run, with no atom moved. All the others leave it out.", "The hull is built from a list of measured and predicted phases of these elements, in the same method. Most of those were relaxed by a learned potential and then loosely by DFT, which in a few left the potential's cell as it was.", "The states at the Fermi level are averaged over about 0.1 eV.", "A label such as Zn1 counts that element's sites, in the structure's order.", "The formation energy is relative to hcp Zn, grey Sn and rhombohedral Sb.", "Our list of phases has no other structure of this formula, so none was compared."], "values": {"formation_energy_eV_per_atom": -0.029, "energy_above_hull_meV_per_atom": 44, "cohesive_energy_eV_per_atom": 2.57, "band_gap_eV": 0.0, "states_at_fermi_level_per_eV_per_atom": 0.39, "unenhanced_sommerfeld_coefficient_mJ_per_K2_per_mol_of_atoms": 0.91, "density_g_per_cm3": 5.75, "volume_Å3_per_atom": 29.57, "magnetic_order": "none", "formation_energy_with_spin_orbit_eV_per_atom": -0.032, "band_gap_with_spin_orbit_eV": 0.0, "states_at_fermi_level_with_spin_orbit_per_eV_per_atom": 0.39, "dimensions_of_bonding": 3, "is_polar": true, "nearest_neighbours_Å": {"Zn–Sb": 2.61, "Sn–Sb": 2.81}, "neighbours": {"Zn1": "4 Sb (3 at 2.61 and 1 at 2.64 Å) [tetrahedron, angles 104 to 114°]", "Zn2": "4 Sb (2 at 2.61, 1 at 2.62 and 1 at 2.63 Å) [tetrahedron, angles 108 to 115°]", "Sn": "4 Sb (2 at 2.81 and 2 at 2.83 Å) [tetrahedron, angles 105 to 112°]", "Sb1": "2 Zn at 2.63 and 2.64 Å and 2 Sn at 2.83 Å", "Sb2": "3 Zn at 2.61 Å and 1 Sn at 2.81 Å", "Sb3": "3 Zn (2 at 2.61 and 1 at 2.62 Å) and 1 Sn at 2.81 Å"}, "lowest_mixture_of_other_formulas": [{"formula": "ZnSnSb2", "space_group": "I-42d", "share_of_atoms": 0.667, "formation_energy_eV_per_atom": -0.083, "structure_is_from": "the Materials Project"}, {"formula": "ZnSb", "space_group": "Pbca", "share_of_atoms": 0.333, "formation_energy_eV_per_atom": -0.055, "structure_is_from": "the Materials Project"}], "energy_above_that_mixture_meV_per_atom": 44}, "structure": {"cell": {"a": 7.597, "b": 13.102, "c": 7.553, "beta": 109.27}, "sites": [["Zn", "4a", 0, 0.0818, 0], ["Zn", "4a", 0.0128, 0.2482, 0.501], ["Sn", "4a", 0.0131, 0.4129, 0.0094], ["Sb", "4a", 0.3669, 0.0931, 0.1136], ["Sb", "4a", 0.3751, 0.2613, 0.6353], ["Sb", "4a", 0.4042, 0.4156, 0.1346]], "relaxed_in": "r²SCAN+rVV10", "before_relaxation": {"source": "a calculated one from the Alexandria database", "space_group": "Cc", "cell": {"a": 7.725, "b": 13.355, "c": 7.668, "beta": 109.32}, "sites": [["Zn", "4a", 0, 0.0815, 0], ["Zn", "4a", 0.0145, 0.2487, 0.5024], ["Sn", "4a", 0.0137, 0.4133, 0.0098], ["Sb", "4a", 0.3675, 0.0927, 0.1139], ["Sb", "4a", 0.3773, 0.261, 0.6355], ["Sb", "4a", 0.4045, 0.4152, 0.1339]]}}, "notes_on_the_results": {"notes": ["No lower state came from starting with parallel spins."], "on_the_method": {"known_error": "On compounds with a large volume per atom in our tests, it missed measured formation enthalpies by 0.06 eV per atom and volumes by 1.7% on average. Its competing phases and elements may have used any of our builds. Put on one zero, their energies agreed within 0.13 meV per atom in nine of ten, but about one magnetic run in fifty ended in another state."}}, "run_times": {"relaxation_and_ground_state": ["The learned potential PET-MAD, first guess at the structure, which DFT may not use (12 atoms): 17 s on 4 vCPUs (AMD EPYC).", "r²SCAN+rVV10 single point (12 atoms, 3×3×3 k-mesh, spin-polarised): 31 s on 4 vCPUs (AMD EPYC).", "r²SCAN+rVV10 single point, 4 runs (12 atoms): from 10 s (96 k-points, light settings) to 20 s (294 k-points) on 16 vCPUs (AMD EPYC), summing to 63 s.", "r²SCAN+rVV10 relaxation (12 atoms, 5×5×5 k-mesh, 4 steps): 19 s on 16 vCPUs (AMD EPYC).", "r²SCAN+rVV10 single point with band energies (12 atoms, 135 k-points, bands at 186 k-points): 43 s on 16 vCPUs (AMD EPYC).", "r²SCAN+rVV10 single point with density of states (12 atoms, 4×4×4 k-mesh, 8×8×8 k-mesh for the density of states): 17 s on 16 vCPUs (AMD EPYC).", "r²SCAN+rVV10+SOC single point with density of states (12 atoms, 4×4×4 k-mesh, 8×8×8 k-mesh for the density of states): 76 s on 16 vCPUs (AMD EPYC).", "Together these used 61 vCPU-minutes."]}}